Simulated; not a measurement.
{"material": "amorphous Y₀.₇Pr₀.₃O₁.₅ on monolayer MoS₂", "family": "amorphous insulators on monolayer channels", "design": {"channel": "MoS2", "host": "Y", "guest": "Pr", "share": 0.3, "nitrogen": 0}, "what": "one periodic stack of partly crystallised Y₀.₇Pr₀.₃O₁.₅ and monolayer MoS₂, with two interfaces", "formula": "Mo12Pr12Y28H8O64S24", "method": "A stack is periodic, with one perfect trigonal prismatic sheet of 12 formula units between the two faces of a film of the insulator. The film was melted and quenched alone by the learned potential PET-MAD, with every mass set to 25 u, and four hydrogens on each face, which extra anions balance (two H₂O in an oxide). Restraints kept it within 21 Å, the anions apart, and each hydrogen on an anion near its face. That potential, with D3's dispersion, laid the sheet on the film and set the stack's height. Then r²SCAN+rVV10 relaxed its atoms for up to about eight steps at Γ, and r²SCAN at one other k-point lined up the sheet and the film's middle by the potentials at their atoms. The insulator's edges are medians over 6 cells of the glass alone, which PET-MAD quenched and r²SCAN relaxed. They are from PBE0 with 1/ε∞ of exact exchange, in one snapshot of PET-MAD's zero-point and 300 K vibrations. The sheet is cut from the 2H crystal, as r²SCAN+rVV10 relaxes that. Its edges are the free sheet's in HSE06, each moved as spin–orbit coupling moves r²SCAN's. The code is our DFT code, but for the crystal, the spin–orbit shifts and the glass's ε∞, which are VASP's.", "check_against_measurements": {"summary": "This method failed its check, against 20 barriers for holes by photoemission on MoS₂ and WS₂ of one or more layers. A change of insulator was 1.31 eV off (root mean square), where 0.5 was allowed and predicting no change gives 1.28. The values were 1.0 eV off, and the worst, one each of TiO₂ and ZnO, 2.5 eV. Three changes of channel on silica were 0.95 eV off, against 0.57. Six conduction edges by internal photoemission were from 0.4 eV too low to 1.4 eV too high. These figures are from before hydrogen was tethered to the anions in the melt. The channel's gap, which the barrier for electrons subtracts, is unchecked, as are the density, the permittivity and the bonds.", "properties": {}}, "known_limit": "Where our DFT code holds a lanthanide's 4f shell in the core, it uses pslibrary's PAW files with an added f projector. That projector was set by agreement with VASP, so a repeat in VASP isn't wholly independent.", "caveats": ["The barriers rest on the dipoles of the film's faces, which the potential and the assumed amount of hydrogen set, and the standard errors leave that out. The potential feels no long-range field, and nothing keeps a film unpolarised. So a stack's barriers are for the film's middle, between faces whose own can differ by 2 eV. An insulator that is grown on a sheet may meet it quite differently, and its screening of the sheet's gap isn't included.", "A stack has a gap if r²SCAN gives it over 0.3 eV at its one k-point. The others are averaged in, and the mean is unsound if they are the majority.", "The learned potential treated Pr as La. DFT has Pr with its 4f shell in the core, so the edges leave out any 4f levels.", "By our own rule, a cell is partly crystallised if its cations' strongest Bragg peak is over half a perfect crystal's. Glassy ones have 0.15 to 0.4 of it, and some lie between.", "The hybrid's gaps of these glasses can miss those of real films by about 2 eV either way. Silica's is 9.9 eV against a measured 8.9 (Afanas'ev and Stesmans, 2000).", "The quick quench leaves defects in some films, such as molecules of water, or silicon with under four anions."], "caution": "Some of these results are doubtful; see the notes after them.", "this_stack": {"electron_barrier_ev": 3.132, "hole_barrier_ev": 0.225, "r2scan_gap_at_one_k_point_ev": 1.2}, "mean_of_all_stacks": {"electron_barrier_ev": 3.419, "hole_barrier_ev": -0.062, "percent_with_a_gap": 100.0}, "partly_crystallised": true, "strongest_bragg_peak_of_the_cations": 0.637, "closest_pair_across_without_hydrogen": {"atoms": "S–O", "angstrom": 2.79}, "hydrogens_on_no_anion": 0, "oxygens_with_two_or_more_hydrogens": 0, "quench_ps": 15.3, "structure_from_learned_potential": {"lattice_angstrom": [[11.0, 0.0, 0.0], [-5.5, 9.526, 0.0], [0.0, 0.0, 22.468]], "sites_fractional": [["Mo", 0.1595, 0.6324, 0.064], ["S", 0.8301, 0.2993, 0.9952], ["S", 0.8258, 0.2987, 0.133], ["Mo", 0.3265, 0.9659, 0.0631], ["S", 0.993, 0.6318, 0.9947], ["S", 0.9922, 0.6324, 0.1325], ["Mo", 0.1597, 0.1296, 0.0634], ["S", 0.8276, 0.799, 0.9938], ["S", 0.8263, 0.7977, 0.1327], ["Mo", 0.3276, 0.4641, 0.063], ["S", 0.9914, 0.1297, 0.9954], ["S", 0.9937, 0.1294, 0.1329], ["Mo", 0.4949, 0.799, 0.0626], ["S", 0.1613, 0.4658, 0.9961], ["S", 0.1617, 0.4663, 0.1325], ["Mo", 0.4944, 0.2977, 0.0635], ["S", 0.1599, 0.9646, 0.9935], ["S", 0.1603, 0.9649, 0.1328], ["Mo", 0.6615, 0.6313, 0.063], ["S", 0.3266, 0.2957, 0.9949], ["S", 0.3267, 0.2974, 0.1324], ["Mo", 0.8258, 0.9635, 0.0638], ["S", 0.4948, 0.6316, 0.9937], ["S", 0.4933, 0.6304, 0.1313], ["Mo", 0.6605, 0.1327, 0.0629], ["S", 0.3263, 0.7985, 0.994], ["S", 0.3293, 0.8002, 0.1315], ["Mo", 0.8272, 0.4652, 0.0636], ["S", 0.4938, 0.1315, 0.9937], ["S", 0.4935, 0.1315, 0.1326], ["Mo", 0.9935, 0.7989, 0.0635], ["S", 0.661, 0.4641, 0.9939], ["S", 0.6604, 0.465, 0.1326], ["Mo", 0.9941, 0.2981, 0.0646], ["S", 0.6615, 0.9659, 0.9935], ["S", 0.6599, 0.9675, 0.1317], ["O", 0.1207, 0.6846, 0.489], ["O", 0.7187, 0.6498, 0.3472], ["O", 0.0184, 0.1341, 0.3995], ["O", 0.6535, 0.5146, 0.648], ["O", 0.9377, 0.6131, 0.7368], ["O", 0.43, 0.1388, 0.8329], ["O", 0.9534, 0.8711, 0.7074], ["Y", 0.7855, 0.1875, 0.3143], ["Pr", 0.3375, 0.8723, 0.831], ["O", 0.7783, 0.3914, 0.3039], ["O", 0.999, 0.39, 0.3738], ["Y", 0.1132, 0.3936, 0.6974], ["O", 0.2468, 0.9247, 0.7392], ["Y", 0.3439, 0.5165, 0.5576], ["O", 0.2799, 0.5501, 0.2707], ["Y", 0.2643, 0.2028, 0.8581], ["Y", 0.9325, 0.2445, 0.452], ["Y", 0.5246, 0.2657, 0.3154], ["Y", 0.9917, 0.789, 0.5148], ["O", 0.4418, 0.967, 0.623], ["O", 0.3597, 0.0638, 0.4913], ["O", 0.2001, 0.7858, 0.2616], ["O", 0.5211, 0.9362, 0.7604], ["Y", 0.9622, 0.7797, 0.7998], ["Pr", 0.1998, 0.276, 0.3126], ["Pr", 0.2262, 0.5846, 0.411], ["O", 0.9796, 0.2953, 0.7788], ["Y", 0.0178, 0.5006, 0.5534], ["O", 0.729, 0.963, 0.3287], ["O", 0.5787, 0.3432, 0.4082], ["O", 0.1693, 0.8935, 0.5836], ["O", 0.7098, 0.8324, 0.4449], ["Y", 0.9216, 0.2309, 0.8684], ["O", 0.4363, 0.3843, 0.2761], ["Y", 0.7932, 0.437, 0.687], ["O", 0.9518, 0.3904, 0.641], ["O", 0.0256, 0.1615, 0.682], ["O", 0.0519, 0.6545, 0.3579], ["Y", 0.4814, 0.1206, 0.7344], ["Pr", 0.2353, 0.1737, 0.4487], ["O", 0.0275, 0.9445, 0.2972], ["O", 0.841, 0.1134, 0.5383], ["O", 0.2411, 0.6026, 0.7444], ["O", 0.1808, 0.1606, 0.5508], ["O", 0.7803, 0.6199, 0.4783], ["Y", 0.7504, 0.7482, 0.658], ["Y", 0.5462, 0.6118, 0.2862], ["Y", 0.571, 0.9012, 0.4058], ["O", 0.5859, 0.2492, 0.5682], ["O", 0.1027, 0.7386, 0.8546], ["O", 0.4579, 0.4455, 0.8662], ["Y", 0.2359, 0.4882, 0.8299], ["O", 0.5621, 0.9787, 0.5084], ["O", 0.6888, 0.1985, 0.692], ["Y", 0.6835, 0.4777, 0.5529], ["O", 0.3607, 0.8601, 0.3758], ["Y", 0.6664, 0.1122, 0.6007], ["Pr", 0.6232, 0.7635, 0.8352], ["O", 0.6073, 0.3675, 0.7538], ["Pr", 0.4278, 0.8551, 0.2724], ["O", 0.8628, 0.8566, 0.571], ["O", 0.1296, 0.4138, 0.5018], ["O", 0.472, 0.6893, 0.3579], ["O", 0.3609, 0.1951, 0.6795], ["Y", 0.1798, 0.8888, 0.3502], ["O", 0.5466, 0.6955, 0.5999], ["O", 0.7135, 0.1461, 0.4076], ["Y", 0.9802, 0.0808, 0.5928], ["O", 0.7854, 0.0045, 0.8345], ["Pr", 0.5517, 0.5683, 0.4287], ["O", 0.7227, 0.9559, 0.6452], ["Pr", 0.4389, 0.7572, 0.6805], ["Pr", 0.7964, 0.0807, 0.7369], ["Pr", 0.0347, 0.5454, 0.2729], ["O", 0.7587, 0.6488, 0.8418], ["Y", 0.6709, 0.8591, 0.5357], ["Y", 0.1493, 0.0821, 0.7276], ["Pr", 0.8363, 0.5073, 0.3998], ["O", 0.2724, 0.3175, 0.7725], ["O", 0.3012, 0.3997, 0.3964], ["Y", 0.3283, 0.8372, 0.5328], ["O", 0.3977, 0.6994, 0.859], ["O", 0.7292, 0.2675, 0.8622], ["O", 0.8235, 0.3762, 0.4935], ["O", 0.0536, 0.904, 0.4281], ["O", 0.0398, 0.4795, 0.8726], ["O", 0.413, 0.6914, 0.4861], ["O", 0.562, 0.0955, 0.2846], ["O", 0.3109, 0.4521, 0.6507], ["O", 0.6094, 0.8031, 0.2354], ["O", 0.5854, 0.682, 0.7339], ["O", 0.9094, 0.6088, 0.5952], ["O", 0.3012, 0.1321, 0.3493], ["Pr", 0.1159, 0.7517, 0.6683], ["Y", 0.3449, 0.1178, 0.5862], ["Y", 0.6487, 0.4171, 0.8438], ["O", 0.2392, 0.6575, 0.6018], ["O", 0.1405, 0.2945, 0.8865], ["Y", 0.5863, 0.1895, 0.4705], ["O", 0.4748, 0.4377, 0.5189], ["O", 0.9913, 0.2836, 0.2586], ["O", 0.0981, 0.0144, 0.819], ["Y", 0.8727, 0.8998, 0.3732], ["Y", 0.4582, 0.4274, 0.7065], ["H", 0.9801, 0.2483, 0.2185], ["H", 0.2614, 0.5178, 0.23], ["H", 0.0053, 0.9073, 0.2575], ["H", 0.6766, 0.8739, 0.2647], ["H", 0.6378, 0.183, 0.863], ["H", 0.4636, 0.4771, 0.9068], ["H", 0.0597, 0.5086, 0.9135], ["H", 0.0669, 0.6357, 0.8573]]}, "structure_after_r2scan": {"lattice_angstrom": [[11.0, 0.0, 0.0], [-5.5, 9.526, 0.0], [0.0, 0.0, 22.468]], "sites_fractional": [["Mo", 0.1604, 0.6088, 0.0661], ["S", 0.8283, 0.2756, 0.9951], ["S", 0.8237, 0.2719, 0.1334], ["Mo", 0.3263, 0.9415, 0.0645], ["S", 0.9932, 0.6098, 0.9969], ["S", 0.9923, 0.6078, 0.1356], ["Mo", 0.1596, 0.1069, 0.0635], ["S", 0.8272, 0.7742, 0.9951], ["S", 0.8247, 0.7749, 0.1348], ["Mo", 0.3267, 0.4399, 0.0631], ["S", 0.9914, 0.1069, 0.9943], ["S", 0.993, 0.1057, 0.1332], ["Mo", 0.4933, 0.7742, 0.0634], ["S", 0.1604, 0.4429, 0.9959], ["S", 0.1607, 0.4396, 0.1335], ["Mo", 0.4933, 0.2738, 0.0637], ["S", 0.1587, 0.9394, 0.9947], ["S", 0.161, 0.9428, 0.1346], ["Mo", 0.6604, 0.6073, 0.0645], ["S", 0.3264, 0.2725, 0.9939], ["S", 0.3262, 0.2735, 0.1331], ["Mo", 0.8249, 0.9402, 0.0641], ["S", 0.4947, 0.6075, 0.994], ["S", 0.4916, 0.6058, 0.1328], ["Mo", 0.6587, 0.1068, 0.0626], ["S", 0.3247, 0.7739, 0.9949], ["S", 0.3299, 0.7766, 0.1342], ["Mo", 0.8267, 0.4413, 0.0651], ["S", 0.4914, 0.1067, 0.9936], ["S", 0.494, 0.1081, 0.1334], ["Mo", 0.993, 0.7757, 0.0657], ["S", 0.6624, 0.4417, 0.995], ["S", 0.6586, 0.4398, 0.1343], ["Mo", 0.9933, 0.274, 0.0645], ["S", 0.6591, 0.9396, 0.9931], ["S", 0.6588, 0.9424, 0.1325], ["O", 0.1218, 0.694, 0.4907], ["O", 0.7004, 0.6475, 0.3485], ["O", 0.0312, 0.132, 0.4067], ["O", 0.6509, 0.5216, 0.6512], ["O", 0.9026, 0.6184, 0.7424], ["O", 0.4014, 0.0984, 0.8218], ["O", 0.9174, 0.9125, 0.7191], ["Y", 0.7692, 0.1835, 0.3109], ["Pr", 0.311, 0.8483, 0.8155], ["O", 0.7854, 0.397, 0.3079], ["O", 0.0353, 0.3786, 0.3628], ["Y", 0.1245, 0.4161, 0.6973], ["O", 0.1887, 0.9033, 0.737], ["Y", 0.3412, 0.5298, 0.5581], ["O", 0.2728, 0.5424, 0.2688], ["Y", 0.2883, 0.218, 0.8556], ["Y", 0.9422, 0.254, 0.4471], ["Y", 0.503, 0.2587, 0.32], ["Y", 0.9847, 0.7933, 0.5163], ["O", 0.4448, 0.9864, 0.6305], ["O", 0.3762, 0.0818, 0.4948], ["O", 0.1901, 0.7809, 0.2637], ["O", 0.5238, 0.9317, 0.7571], ["Y", 0.9703, 0.8161, 0.7988], ["Pr", 0.1703, 0.2649, 0.3194], ["Pr", 0.2278, 0.5947, 0.4112], ["O", 0.998, 0.3124, 0.7802], ["Y", 0.0095, 0.5077, 0.547], ["O", 0.7165, 0.9642, 0.3267], ["O", 0.568, 0.346, 0.4119], ["O", 0.1718, 0.896, 0.5841], ["O", 0.7111, 0.8497, 0.4438], ["Y", 0.9252, 0.2377, 0.8679], ["O", 0.4148, 0.3673, 0.2731], ["Y", 0.7894, 0.4435, 0.683], ["O", 0.9846, 0.4528, 0.6448], ["O", 0.0375, 0.1889, 0.6763], ["O", 0.0564, 0.6405, 0.3623], ["Y", 0.4949, 0.1264, 0.7323], ["Pr", 0.2829, 0.2211, 0.4528], ["O", 0.0291, 0.9687, 0.2969], ["O", 0.8484, 0.1404, 0.539], ["O", 0.2355, 0.6364, 0.7418], ["O", 0.1908, 0.1698, 0.551], ["O", 0.7624, 0.6298, 0.4834], ["Y", 0.7555, 0.7584, 0.6583], ["Y", 0.5105, 0.5899, 0.2911], ["Y", 0.5673, 0.9135, 0.4078], ["O", 0.6045, 0.2714, 0.5712], ["O", 0.0875, 0.7541, 0.8619], ["O", 0.5079, 0.42, 0.869], ["Y", 0.2256, 0.4887, 0.8291], ["O", 0.5664, 0.9889, 0.5113], ["O", 0.7119, 0.2105, 0.6917], ["Y", 0.659, 0.4919, 0.5564], ["O", 0.3521, 0.8674, 0.3803], ["Y", 0.6652, 0.1161, 0.6018], ["Pr", 0.6202, 0.7882, 0.8252], ["O", 0.6116, 0.3662, 0.7534], ["Pr", 0.419, 0.8493, 0.2782], ["O", 0.8743, 0.8789, 0.5723], ["O", 0.1322, 0.4243, 0.5009], ["O", 0.4596, 0.7035, 0.3573], ["O", 0.3635, 0.2015, 0.6827], ["Y", 0.1674, 0.8844, 0.3512], ["O", 0.5639, 0.6901, 0.5928], ["O", 0.7193, 0.1526, 0.407], ["Y", 0.9931, 0.1036, 0.5877], ["O", 0.7882, 0.0266, 0.8334], ["Pr", 0.5487, 0.5916, 0.4327], ["O", 0.707, 0.9509, 0.6424], ["Pr", 0.4503, 0.7676, 0.6748], ["Pr", 0.8178, 0.0857, 0.7328], ["Pr", 0.0318, 0.5261, 0.2777], ["O", 0.7651, 0.691, 0.8427], ["Y", 0.6789, 0.8705, 0.5359], ["Y", 0.1514, 0.0977, 0.7272], ["Pr", 0.8278, 0.5419, 0.397], ["O", 0.2829, 0.3404, 0.7751], ["O", 0.3232, 0.4219, 0.3918], ["Y", 0.3283, 0.8498, 0.5299], ["O", 0.3921, 0.6937, 0.8575], ["O", 0.7404, 0.2893, 0.8638], ["O", 0.8385, 0.3959, 0.4813], ["O", 0.0055, 0.8456, 0.4193], ["O", 0.0389, 0.4881, 0.8753], ["O", 0.4201, 0.7021, 0.4856], ["O", 0.548, 0.0955, 0.2848], ["O", 0.3239, 0.4774, 0.6538], ["O", 0.585, 0.7804, 0.2361], ["O", 0.5809, 0.6838, 0.7306], ["O", 0.9006, 0.6206, 0.5935], ["O", 0.2918, 0.1281, 0.3567], ["Pr", 0.1103, 0.7325, 0.6644], ["Y", 0.347, 0.1208, 0.5893], ["Y", 0.7195, 0.4749, 0.8309], ["O", 0.2586, 0.6766, 0.5993], ["O", 0.156, 0.3073, 0.8889], ["Y", 0.6069, 0.2106, 0.4723], ["O", 0.4517, 0.4292, 0.5161], ["O", 0.9757, 0.2653, 0.255], ["O", 0.1036, 0.046, 0.8188], ["Y", 0.8663, 0.9065, 0.3718], ["Y", 0.4643, 0.4379, 0.7102], ["H", 0.9646, 0.2248, 0.216], ["H", 0.2589, 0.5051, 0.2288], ["H", 0.0105, 0.9344, 0.2566], ["H", 0.6584, 0.8548, 0.2616], ["H", 0.6457, 0.2098, 0.861], ["H", 0.5127, 0.4869, 0.8977], ["H", 0.0655, 0.5193, 0.9158], ["H", 0.0556, 0.654, 0.8663]]}, "definitions": "The barrier for holes is the channel's valence edge less the insulator's, and that for electrons is the insulator's conduction edge less the channel's. By our own rule, the glass's valence edge passes over one filled level for every 20 anions, which in oxides usually puts it 0.2 to 0.7 eV under the highest, and with nitrogen can put it further. Its conduction edge passes over up to as many empty levels that are spread over fewer than ten atoms.", "notes_on_the_results": {"caveats": ["Half or more of this design's stacks partly crystallised, so its mean barriers aren't those of a wholly amorphous insulator."]}, "run_times": ["r²SCAN and HSE06 on the channel in our DFT code, 2 runs (3 to 12 atoms): 8 to 30 s each on 16 vCPUs (AMD EPYC, Intel Xeon).", "melt, quench and vibrations of the glass with PET-MAD, 6 runs (100 atoms): 1,886 to 2,289 s each on 4 vCPUs (AMD EPYC).", "r²SCAN relaxation of the glass in our DFT code, 6 runs (100 atoms): 121 to 597 s each on 16 vCPUs (AMD EPYC, Intel Xeon).", "levels of the glass in our DFT code, once with HSE06 and twice with dielectric-dependent PBE0, 6 runs (100 atoms): 239 to 420 s each on 16 vCPUs (AMD EPYC, Intel Xeon).", "melt and quench of the film with PET-MAD, 16 runs (112 atoms): 1,310 to 2,266 s each on 4 vCPUs (AMD EPYC).", "relaxation of the sheet on the film with PET-MAD and D3, 16 runs (148 atoms): 244 to 1,147 s each on 4 vCPUs (AMD EPYC, Intel Xeon).", "r²SCAN+rVV10 relaxation of the stack in our DFT code, 16 runs (148 atoms): 97 to 391 s each on 16 vCPUs (AMD EPYC, Intel Xeon)."]}